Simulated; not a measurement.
{"material": "amorphous SiO₂/largely crystalline HfO₂ with an oxide layer of 50% Mo and 50% Ta", "family": "dipole layers between amorphous silica and largely crystalline hafnia", "design": {"dopant": "Mo", "codopant": "Ta", "share": 50}, "added_cations_1e14_per_cm2": {"Mo": 3.63, "Ta": 3.63}, "method": "Learned potentials made this structure. NEP89 quenched the two films, and PET-MAD relaxed them, and then, with every mass set to 25 u, melted the middle of the stack at 5000 K, held it at 3200 K for 4.5 ps, cooled it to 1400 K in 9 ps and then to 100 K, and relaxed it. r²SCAN at 500 eV (PAW, Γ point, dipole correction) then relaxed it for up to 12 steps, towards 0.12 eV/Å. Atoms tagged 0 stayed where the potentials put them, and those tagged 2 moved as one body. The undoped stacks' and crystalline oxides' values were calculated beforehand in the DFT code, with the same PAW files. A threshold shift is the vacuum step of a blank, which is the same stack with a layer of HfO₂, less this stack's.", "check_against_measurements": "This method missed its check: for six elements, differences between mean shifts were 0.32 V off, where 0.25 was allowed and predicting no change gives 0.44. That supports a large change's direction, and not its size. The other quantities are unchecked. No measured shift was compared for Mo.", "limits": "There is no silicon channel, gate metal or fixed charge, and the layer was put at the interface by hand. The potentials have no explicit long-range electrostatics. PET-MAD's energies favour large dipoles more than r²SCAN's do, so it probably exaggerates differences between layers. The slab's free faces can set its gap. The melt's height is fixed by an assumed volume for each oxide, which the added thickness mostly repeats.", "note": "This is one small glass. Its step scatters from glass to glass by 0.6 to 1.2 V, depending on the layer, so only the mean of many is a prediction. A state's shares are as the DFT code divides it among the atoms, and another division would give other shares.", "zero_of_the_shifts": "The blank only adds HfO₂ to HfO₂, which should shift nothing, yet its vacuum step lies 0.26 ± 0.05 V from that of the stack with no layer, for an unknown cause. So the zero of these shifts is unsure by about that much, and those from the blank were mostly more negative than the measured ones.", "threshold_shift_of_all_cells_V": {"mean": -0.344, "standard_error": 0.074, "cells": 125, "mean_from_the_stack_with_no_layer": -0.078}, "r2SCAN": {"vacuum_step_hafnia_less_silica_eV": -1.46, "slab_gap_eV": 2.628, "highest_filled_state_shares": {"O": 0.95, "Si": 0.0, "Hf": 0.05, "Ta": 0.0, "Mo": 0.0}, "lowest_empty_state_shares": {"O": 0.4, "Si": 0.0, "Hf": 0.04, "Ta": 0.04, "Mo": 0.52}, "threshold_shift_V": -0.369, "largest_force_left_eV_per_angstrom": 0.052, "dopants": {"Mo": {"effective_coordination_number": 3.94, "oxygen_bond_angstrom": 1.778, "share_of_its_oxygens_on_Si": 0.12, "share_of_its_oxygens_on_Hf": 0.47}, "Ta": {"effective_coordination_number": 5.06, "oxygen_bond_angstrom": 1.942, "share_of_its_oxygens_on_Si": 0.22, "share_of_its_oxygens_on_Hf": 0.44}}, "Si_O_Si_bridges": 44, "oxygens_on_one_Si": 8, "O_O_bonds": 0}, "structure_from_the_learned_potentials": {"cell_angstrom": [10.5, 10.5, 30.0], "elements": "O O Si O O Si O O O O Si Si O Si O O Si Si Si O Si O O O Si Si O O O O Si Si O O O O Si O O O O O Si O Si Si O Si O O O O Si O O O O O O O O Si O Si Si Si O O Si O O O O O Hf O O O O O O Hf Hf Hf Hf O Hf Hf O O O O O O O Hf O Hf O O O O O O Hf O Hf Hf O O Hf O Hf O O O O O Hf Hf Hf O O Hf O O O Hf O O O Hf Hf O O Hf O O O O Hf Hf O O Ta Mo O O O O O O O O O O Mo Ta Ta O O O O O Mo O O O Mo O O O Ta O", "tags": "100111001101111001110010100101000110100000010100001100010110011111110101211221212111122111112222212112211222112221221111111122221112212212112222111111111111111111111111111111", "positions_angstrom": [[0.735, 5.825, 11.227], [4.109, 6.675, 7.307], [1.584, 4.051, 7.83], [2.017, 10.366, 9.491], [8.258, 5.756, 13.44], [1.435, 4.37, 10.987], [2.352, 7.379, 5.554], [8.678, 5.124, 7.447], [3.764, 1.626, 10.155], [8.831, 3.497, 9.581], [1.629, 8.667, 6.274], [8.931, 4.294, 13.798], [8.823, 6.813, 11.048], [1.583, 8.796, 9.475], [6.762, 5.287, 11.288], [1.655, 8.47, 7.901], [7.398, 9.168, 8.363], [4.153, 8.287, 10.84], [7.416, 0.569, 10.879], [10.47, 4.596, 14.227], [3.836, 0.393, 6.132], [2.869, 3.189, 7.362], [4.773, 3.982, 10.402], [0.127, 3.354, 7.666], [3.456, 3.358, 13.24], [7.943, 5.652, 6.083], [7.91, 9.407, 5.263], [0.166, 8.287, 10.058], [6.96, 10.434, 7.443], [2.589, 8.029, 10.503], [5.672, 6.67, 7.727], [6.789, 10.482, 5.822], [5.194, 10.15, 5.582], [4.505, 9.571, 9.861], [6.154, 0.31, 17.28], [5.534, 3.272, 6.488], [10.378, 7.19, 11.225], [0.074, 8.82, 5.786], [6.182, 8.06, 8.422], [6.534, 6.389, 6.396], [7.602, 4.289, 5.211], [2.514, 9.981, 5.88], [3.943, 3.288, 6.133], [4.779, 6.807, 10.567], [9.007, 8.393, 5.989], [7.66, 6.358, 12.075], [3.984, 0.674, 7.738], [2.973, 6.073, 6.301], [8.116, 2.613, 7.114], [3.692, 1.853, 5.378], [0.414, 3.114, 11.151], [1.871, 4.346, 9.424], [9.042, 3.619, 7.962], [3.614, 4.779, 5.479], [7.008, 1.477, 5.178], [5.116, 10.44, 14.707], [8.846, 6.849, 5.436], [2.612, 4.21, 12.121], [8.715, 3.475, 12.397], [8.65, 8.45, 7.587], [5.913, 5.393, 8.695], [3.58, 0.305, 9.274], [8.866, 1.293, 10.999], [9.32, 2.86, 11.024], [4.926, 2.454, 10.895], [5.528, 5.388, 10.266], [8.174, 9.16, 14.128], [6.339, 1.746, 10.505], [7.038, 2.917, 5.948], [7.613, 9.827, 9.828], [1.665, 5.462, 7.052], [4.606, 2.488, 12.487], [0.416, 5.906, 24.816], [0.899, 0.902, 19.888], [2.502, 4.344, 20.676], [8.056, 7.647, 22.807], [5.336, 0.652, 23.002], [8.583, 4.577, 19.007], [8.1, 2.395, 24.761], [4.024, 9.372, 21.174], [0.41, 2.406, 24.821], [8.157, 7.652, 20.671], [2.87, 7.655, 20.755], [0.722, 5.577, 15.808], [5.149, 5.722, 19.121], [0.409, 9.408, 24.822], [6.808, 4.146, 24.389], [8.008, 4.002, 16.995], [8.226, 2.207, 17.931], [9.889, 7.138, 15.403], [1.344, 6.195, 17.802], [9.189, 5.875, 21.153], [8.056, 4.144, 22.803], [8.1, 9.392, 24.767], [5.335, 4.151, 22.999], [1.558, 7.657, 24.393], [0.086, 0.654, 23.005], [2.782, 0.434, 20.61], [2.806, 7.663, 22.806], [6.424, 1.338, 19.739], [2.486, 0.557, 15.952], [8.056, 0.643, 22.809], [5.335, 7.654, 23.001], [9.03, 2.656, 20.92], [4.745, 2.499, 19.024], [0.083, 7.656, 23.006], [4.22, 2.402, 23.288], [6.806, 7.647, 24.392], [0.33, 9.676, 14.93], [6.05, 7.29, 18.052], [1.556, 0.656, 24.396], [8.105, 5.891, 24.762], [9.471, 2.401, 23.29], [5.904, 3.862, 20.082], [5.659, 2.4, 24.816], [2.852, 9.408, 24.766], [3.579, 4.212, 18.936], [3.581, 2.417, 20.918], [7.725, 4.288, 20.764], [10.406, 5.635, 19.111], [10.021, 2.236, 19.177], [2.076, 7.108, 15.546], [6.681, 6.259, 20.394], [0.078, 9.384, 19.484], [2.807, 4.154, 22.803], [2.857, 5.906, 24.757], [2.854, 2.409, 24.764], [9.473, 5.9, 23.29], [0.779, 3.806, 19.742], [5.872, 4.237, 17.491], [3.676, 7.236, 18.989], [9.469, 9.403, 23.293], [6.805, 0.646, 24.393], [9.37, 9.212, 21.168], [5.663, 5.9, 24.813], [4.224, 5.903, 23.284], [1.454, 6.136, 20.529], [0.085, 4.151, 23.005], [4.002, 5.82, 21.106], [1.569, 9.17, 20.781], [1.561, 4.154, 24.391], [4.219, 9.404, 23.291], [5.658, 9.399, 24.819], [2.806, 0.66, 22.809], [2.648, 7.608, 17.252], [1.43, 2.071, 15.751], [1.451, 8.823, 18.062], [9.562, 7.546, 19.167], [4.516, 8.795, 12.356], [6.794, 7.648, 12.469], [0.783, 2.176, 17.419], [8.049, 8.862, 16.961], [2.192, 4.02, 16.142], [0.017, 1.774, 14.922], [0.066, 7.959, 12.664], [6.841, 10.448, 12.269], [7.32, 0.299, 18.653], [6.094, 9.134, 13.413], [4.122, 4.225, 16.273], [4.056, 5.962, 16.888], [5.984, 7.976, 15.067], [3.992, 9.01, 16.856], [4.325, 2.318, 16.876], [7.717, 6.032, 16.385], [6.946, 7.593, 16.568], [7.151, 9.28, 19.542], [8.145, 3.627, 15.054], [9.214, 0.237, 18.814], [9.824, 8.508, 14.281], [9.966, 4.708, 17.118], [3.765, 0.737, 18.9], [4.303, 4.264, 14.396], [4.334, 0.246, 16.356], [2.498, 2.448, 14.135]]}, "structure_after_r2SCAN": {"cell_angstrom": [10.5, 10.5, 30.0], "elements": "O O Si O O Si O O O O Si Si O Si O O Si Si Si O Si O O O Si Si O O O O Si Si O O O O Si O O O O O Si O Si Si O Si O O O O Si O O O O O O O O Si O Si Si Si O O Si O O O O O Hf O O O O O O Hf Hf Hf Hf O Hf Hf O O O O O O O Hf O Hf O O O O O O Hf O Hf Hf O O Hf O Hf O O O O O Hf Hf Hf O O Hf O O O Hf O O O Hf Hf O O Hf O O O O Hf Hf O O Ta Mo O O O O O O O O O O Mo Ta Ta O O O O O Mo O O O Mo O O O Ta O", "tags": "100111001101111001110010100101000110100000010100001100010110011111110101211221212111122111112222212112211222112221221111111122221112212212112222111111111111111111111111111111", "positions_angstrom": [[0.607, 5.827, 11.148], [4.109, 6.675, 7.307], [1.584, 4.051, 7.83], [1.897, 10.38, 9.453], [8.09, 5.782, 13.326], [1.337, 4.383, 10.949], [2.352, 7.379, 5.554], [8.678, 5.124, 7.447], [3.688, 1.532, 10.165], [8.783, 3.488, 9.549], [1.629, 8.667, 6.274], [8.724, 4.29, 13.622], [8.667, 6.694, 10.879], [1.449, 8.809, 9.454], [6.517, 5.254, 11.308], [1.655, 8.47, 7.901], [7.398, 9.168, 8.363], [3.984, 8.225, 10.768], [7.353, 0.578, 10.828], [10.278, 4.544, 13.998], [3.836, 0.393, 6.132], [2.869, 3.189, 7.362], [4.637, 3.915, 10.222], [0.127, 3.354, 7.666], [3.391, 3.331, 13.094], [7.943, 5.652, 6.083], [7.91, 9.407, 5.263], [0.006, 8.278, 9.955], [6.96, 10.434, 7.443], [2.397, 8.04, 10.528], [5.672, 6.67, 7.727], [6.789, 10.482, 5.822], [5.194, 10.15, 5.582], [4.357, 9.47, 9.761], [5.92, 0.165, 17.054], [5.534, 3.272, 6.488], [10.196, 7.156, 11.097], [0.074, 8.82, 5.786], [6.182, 8.06, 8.422], [6.534, 6.389, 6.396], [7.602, 4.289, 5.211], [2.514, 9.981, 5.88], [3.943, 3.288, 6.133], [4.554, 6.734, 10.461], [9.007, 8.393, 5.989], [7.492, 6.356, 11.946], [3.984, 0.674, 7.738], [2.973, 6.073, 6.301], [8.116, 2.613, 7.114], [3.692, 1.853, 5.378], [0.336, 3.114, 11.145], [1.835, 4.346, 9.415], [9.042, 3.619, 7.962], [3.614, 4.779, 5.479], [7.008, 1.477, 5.178], [4.92, 10.39, 14.536], [8.846, 6.849, 5.436], [2.539, 4.247, 12.048], [8.514, 3.498, 12.23], [8.65, 8.45, 7.587], [5.913, 5.393, 8.695], [3.482, 0.254, 9.231], [8.817, 1.27, 10.972], [9.252, 2.838, 10.968], [4.871, 2.421, 10.778], [5.363, 5.342, 10.204], [7.972, 9.141, 14.048], [6.294, 1.744, 10.378], [7.038, 2.917, 5.948], [7.594, 9.812, 9.828], [1.665, 5.462, 7.052], [4.597, 2.524, 12.374], [0.152, 5.716, 24.5], [0.681, 0.737, 19.54], [2.269, 4.166, 20.359], [7.792, 7.457, 22.492], [5.072, 0.462, 22.687], [8.386, 4.386, 18.733], [7.836, 2.205, 24.446], [3.766, 9.193, 20.857], [0.146, 2.216, 24.506], [7.921, 7.482, 20.363], [2.597, 7.488, 20.459], [0.52, 5.497, 15.576], [4.915, 5.592, 18.853], [0.145, 9.218, 24.507], [6.544, 3.956, 24.073], [7.769, 3.879, 16.755], [7.963, 2.057, 17.647], [9.695, 7.085, 15.279], [1.148, 6.069, 17.545], [8.95, 5.693, 20.849], [7.792, 3.954, 22.488], [7.836, 9.202, 24.452], [5.071, 3.961, 22.683], [1.294, 7.467, 24.078], [-0.178, 0.464, 22.69], [2.54, 0.253, 20.29], [2.542, 7.473, 22.491], [6.189, 1.18, 19.516], [2.251, 0.453, 15.711], [7.792, 0.453, 22.494], [5.071, 7.465, 22.685], [8.802, 2.476, 20.619], [4.539, 2.327, 18.774], [-0.181, 7.466, 22.691], [3.956, 2.212, 22.973], [6.542, 7.457, 24.076], [0.114, 9.641, 14.829], [5.824, 7.2, 17.831], [1.292, 0.466, 24.081], [7.841, 5.701, 24.447], [9.207, 2.211, 22.975], [5.667, 3.707, 19.797], [5.395, 2.21, 24.5], [2.588, 9.218, 24.451], [3.357, 4.046, 18.616], [3.346, 2.236, 20.607], [7.496, 4.106, 20.468], [10.186, 5.475, 18.824], [9.784, 2.078, 18.865], [1.899, 6.993, 15.268], [6.458, 6.078, 20.101], [-0.173, 9.226, 19.172], [2.543, 3.964, 22.487], [2.593, 5.716, 24.442], [2.59, 2.22, 24.449], [9.209, 5.71, 22.974], [0.559, 3.629, 19.435], [5.666, 4.149, 17.235], [3.448, 7.118, 18.722], [9.205, 9.213, 22.978], [6.541, 0.456, 24.078], [9.131, 9.03, 20.859], [5.399, 5.71, 24.497], [3.96, 5.713, 22.969], [1.217, 5.95, 20.239], [-0.179, 3.961, 22.689], [3.756, 5.645, 20.795], [1.305, 9.004, 20.472], [1.297, 3.964, 24.076], [3.955, 9.214, 22.976], [5.394, 9.21, 24.504], [2.542, 0.47, 22.494], [2.44, 7.499, 16.982], [1.23, 1.98, 15.425], [1.208, 8.695, 17.753], [9.33, 7.373, 18.868], [4.369, 8.743, 12.267], [6.699, 7.708, 12.258], [0.464, 2.053, 17.047], [7.848, 8.775, 16.784], [1.961, 3.901, 15.889], [-0.115, 1.727, 14.478], [-0.19, 7.939, 12.537], [6.708, 10.494, 12.199], [7.086, 0.147, 18.418], [5.946, 9.134, 13.282], [3.892, 4.125, 16.103], [3.855, 5.868, 16.674], [5.804, 7.894, 14.867], [3.777, 8.883, 16.601], [4.129, 2.199, 16.65], [7.52, 5.938, 16.2], [6.754, 7.5, 16.371], [6.911, 9.135, 19.314], [7.925, 3.563, 14.823], [8.97, 0.104, 18.56], [9.618, 8.471, 14.173], [9.744, 4.6, 16.848], [3.544, 0.555, 18.577], [4.17, 4.244, 14.258], [4.082, 0.15, 16.168], [2.429, 2.348, 13.912]]}, "run_times": ["melt and quench of 2 cells with the learned potential PET-MAD, 64 runs (174 atoms): 3,138 to 5,772 s each on 4 vCPUs (AMD EPYC, Intel Xeon).", "r²SCAN relaxation, 128 runs (174 atoms): 139 to 947 s each on 16 vCPUs (AMD EPYC, Intel Xeon).", "HSE06 single point, 4 runs (174 atoms): 534 to 1,585 s each on 16 vCPUs (AMD EPYC, Intel Xeon)."]}